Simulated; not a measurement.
{"formula": "CaS2O7", "space_group": "P-1", "property": "spin–orbit splittings at the band edges", "method": {"name": "r²SCAN with spin–orbit coupling", "program": "dft", "known_error": "In our tests on 11 semiconductors with no atom heavier than tellurium, r²SCAN's split-off energies were typically 5% under the measured ones (in Carrier and Wei, arXiv:cond-mat/0403409), while its gaps are usually too narrow, and its spin splittings have had only one test against measurement (Sakano et al., arXiv:1205.3005)."}, "notes": ["The bands, and so the gap, were made self-consistent with spin–orbit coupling, with no atom moved.", "The crystal has an inversion, which with time reversal keeps every level twofold, so no band's spins are split.", "Coordinates of k are in the reciprocal axes of the conventional cell.", "The remaining notes are on the crystal's structure and ground state.", "The gap in r²SCAN is typically 20 to 30% too narrow, by our tests."], "structure": {"cell": {"a": 5.326, "b": 7.435, "c": 9.003, "alpha": 92.86, "beta": 96.16, "gamma": 107.71}, "sites": [["Ca", "1a", 0, 0, 0], ["Ca", "1h", 0.5, 0.5, 0.5], ["S", "2i", 0.0013, 0.3589, 0.7358], ["S", "2i", 0.3476, 0.7396, 0.8136], ["O", "2i", 0.0806, 0.7938, 0.1697], ["O", "2i", 0.1459, 0.8323, 0.8194], ["O", "2i", 0.1517, 0.3217, 0.6198], ["O", "2i", 0.2071, 0.5634, 0.3162], ["O", "2i", 0.2116, 0.5225, 0.8563], ["O", "2i", 0.4251, 0.7237, 0.6654], ["O", "2i", 0.4338, 0.194, 0.0669]], "relaxed_in": "r²SCAN", "starting_structure": "a guess, made by putting other elements into another crystal's structure, and relaxing or resizing it with learned potentials"}, "values": {"r²SCAN_gap_without_the_coupling_eV": 6.53, "r²SCAN_gap_with_the_coupling_eV": 6.53, "valence_top_at": "near k = (0, 0.25, −0.25)", "conduction_bottom_at": "Γ", "valence_spin_splitting_meV": 0, "valence_spin_splitting_coefficient_α_eV_Å": 0, "conduction_spin_splitting_meV": 0, "conduction_spin_splitting_coefficient_α_eV_Å": 0}, "ground_state": {"method": "r²SCAN", "program": "dft", "energy_above_hull_meV_per_atom": 0, "magnetic_order": "none"}, "notes_on_the_results": {"notes": ["Without the coupling, neither edge is a threefold level that lies clear of the other bands, so no split-off energy is given."]}, "run_times": {"this_property": ["r²SCAN+SOC single point with band energies (20 atoms, 30 k-points, with a search for the band edges over many further k-points): 17 s on 16 vCPUs (AMD EPYC)."]}}